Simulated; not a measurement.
{"formula": "ScCoRhSn", "space_group": "F-43m", "property": "orbital make-up of the electronic states", "method": {"name": "r²SCAN, with Löwdin's projections of the states", "program": "our DFT code", "known_error": "In our tests on 61 crystals, our DFT code and VASP agreed within 0.05 eV on a centre and 1 point on a share nine times in ten, but another choice of orbitals often changes a share by 10 to 60% of itself, and typically moves a centre by 0.1 eV, or by 0.3 for an early metal's d and 0.7 for a metal's p."}, "notes": ["Our DFT code projects the states on free atoms' orbitals, made orthogonal by Löwdin's method, and our own script averages over energy, so counts and shares are approximate.", "A shell's centre is the mean energy of the middle 80% of its filled states, over all its element's atoms, and its marks are the means around their 10% and 90% points. Its count includes its share of the bonds, so a formally empty shell has one too.", "Energies are from the Fermi level, and states are counted down to −12 eV, or −17 for Sc 3d, Sn 5s and Sn 5p. A shell may have gaps between its marks, so its centre is a mean and needn't be a level. Weight in a distant band can pull a mark far out, and the centre too.", "Densities of states are of both spins, and are converged to about 5%, except beside narrow peaks and in dips. Those at the Fermi level are averaged over about 0.1 eV, so beside a steep edge they take in its tail.", "The rest of the states lies in shells that aren't named, such as most elements' outer s, or in no orbital, as between the atoms. Most metals' empty p shells aren't projected on, so their neighbours' counts and shares take in part of that weight.", "The d shell of Sc is wide enough to take in part of the neighbours' states, so its weight in the filled states and at the Fermi level can be too high.", "These states are calculated without spin–orbit coupling, which would split Sn 5p.", "The remaining notes are on the crystal's structure and ground state.", "r²SCAN puts the magnetic metals Cr, Fe and Co too low in energy beside many of their compounds, so one that has been made can seem unstable, most of all where that element is among its competing phases.", "r²SCAN can give a metal moments that are too large, or that the real one lacks, and can choose the wrong order."], "caution": "The crystal's structure or ground state is in some doubt; see the notes after the results.", "structure": {"cell": {"a": 6.336}, "sites": [["Sc", "4a", 0, 0, 0], ["Co", "4c", 0.25, 0.25, 0.25], ["Rh", "4d", 0.75, 0.75, 0.75], ["Sn", "4b", 0.5, 0.5, 0.5]], "relaxed_in": "r²SCAN", "starting_structure": "a calculated one from the Open Quantum Materials Database"}, "values": {"filled_shells": {"Sc 3d": {"electrons_per_atom": 1.9, "centre_eV": -2.39, "lower_mark_eV": -5.7, "upper_mark_eV": -0.6}, "Co 3d": {"electrons_per_atom": 7.9, "centre_eV": -2.1, "lower_mark_eV": -3.7, "upper_mark_eV": -1.0}, "Rh 4d": {"electrons_per_atom": 8.5, "centre_eV": -2.74, "lower_mark_eV": -4.4, "upper_mark_eV": -1.3}, "Sn 5s": {"electrons_per_atom": 1.3, "centre_eV": -8.57, "lower_mark_eV": -9.5, "upper_mark_eV": -4.5}, "Sn 5p": {"electrons_per_atom": 3.1, "centre_eV": -3.7, "lower_mark_eV": -5.5, "upper_mark_eV": -1.0}}, "states_at_the_fermi_level_per_eV_per_atom": 0.28, "mean_states_per_eV_per_atom_in_ranges_from_the_fermi_level": {"−1.5 to 0 eV": 0.88, "−0.3 to 0 eV": 0.29, "0 to 0.3 eV": 0.28, "0 to 1.5 eV": 0.46}, "shares_at_the_fermi_level_percent": {"Sc 3d": 29, "Rh 4d": 22, "Sn 5p": 19, "Co 3d": 19, "Sn 5s": 2, "the rest": 10}, "states_at_the_fermi_level_per_eV_per_atom_of_its_element": {"Sc 3d": 0.32, "Co 3d": 0.21, "Rh 4d": 0.24, "Sn 5s": 0.019, "Sn 5p": 0.21}}, "ground_state": {"method": "r²SCAN", "program": "our DFT code", "energy_above_hull_meV_per_atom": 15, "magnetic_order": "antiferromagnetic"}, "notes_on_the_results": {"notes": ["Within 1.5 eV of the Fermi level the density of states, per eV and atom and averaged over about 0.1 eV, is highest (1.77) at −1.40 eV. Within 1.5 eV of the Fermi level it is lowest (0.28) at the Fermi level.", "The remaining notes are on the crystal's structure and ground state.", "In its magnetic order, a distortion strains the crystal by up to 0.2%, which is averaged out in the structure that is given."]}, "run_times": {"this_property": ["Our DFT code, r²SCAN single point with density of states (8 atoms, 384 k-points, 2,475-point k-mesh for the density of states, spin-polarised): 34 s on 16 vCPUs (AMD EPYC)."]}}